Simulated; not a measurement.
{"formula": "Hf3CoRu2", "space_group": "P4/mmm", "property": "plasma frequency and Fermi velocity", "method": {"name": "r²SCAN", "program": "The DFT code and BoltzTraP2 26.3.1", "known_error": "In our tests on 28 metals, its plasma frequencies missed the measured ones by 13% in the median and were mostly too high, most of all in the magnets Fe and FeSn, at 1.7 and 2.6 times the measured."}, "notes": ["BoltzTraP2 interpolated the bands from 198 irreducible k-points. The sums over the Fermi surface are at 300 K, without spin–orbit coupling. The plasma frequency is Drude's, unscreened. All electrons are taken to have one mean free path λ, which isn't calculated. Correlations that make electrons heavier are left out.", "These are the figures of the magnetic order that is given, and can change much with that order.", "The remaining notes are on the crystal's structure and ground state.", "r²SCAN puts the magnetic metals Cr, Fe and Co too low in energy beside many of their compounds, so one that has been made can seem unstable, most of all where that element is among its competing phases.", "r²SCAN can give a metal moments that are too large, or that the real one lacks, and can choose the wrong order."], "values": {"plasma_frequency_eV": 4.22, "rms_fermi_velocity_1e5_m_per_s": 5.42, "resistivity_times_mean_free_path_1e-16_ohm_m2": 16.3, "lowest_plasma_frequency_eV": 4.14, "highest_plasma_frequency_eV": 4.37, "resistivity_times_mean_free_path_along_best_axis_1e-16_ohm_m2": 13.9, "resistivity_times_mean_free_path_along_worst_axis_1e-16_ohm_m2": 17.8, "spin_polarisation_of_current_percent": 20}, "structure": {"cell": {"a": 3.207, "c": 9.673}, "sites": [["Hf", "1a", 0, 0, 0], ["Hf", "2g", 0, 0, 0.3368], ["Co", "1d", 0.5, 0.5, 0.5], ["Ru", "2h", 0.5, 0.5, 0.1679]], "relaxed_in": "r²SCAN", "starting_structure": "a calculated one from the Alexandria database"}, "ground_state": {"method": "r²SCAN", "program": "dft", "energy_above_hull_meV_per_atom": 17, "magnetic_order": "ferromagnetic"}, "notes_on_the_results": {"notes": ["The plasma frequency is 4.14 eV in the ab plane and 4.37 along c, with a root mean square of 4.22.", "The resistivity times λ is 17.8 × 10⁻¹⁶ Ω m² in the ab plane and 13.9 along c, with a harmonic mean of 16.3.", "The mean plasma frequency is 3.27 eV for the majority spin and 2.66 eV for the minority spin, which add in squares. In these sums the two spins have 0.30 and 0.09 states per eV and atom, with root-mean-square velocities of 4.78 and 7.21 × 10⁵ m/s. With one relaxation time, the current's spin polarisation is 20%, in favour of the majority spin."]}, "run_times": {"this_property": ["r²SCAN single point with band energies, 3 runs (6 atoms, 968 k-points, spin-polarised): from 11 s (bands at 84 k-points) to 23 s (bands at 320 k-points) on 16 vCPUs (AMD EPYC), summing to 52 s.", "BoltzTraP2, band interpolation and Boltzmann transport, 2 runs (6 atoms, 13 bands): 11 s (84 irreducible k-points) and 12 s (198 irreducible k-points) on 4 vCPUs (AMD EPYC).", "Together these used 15 vCPU-minutes."]}}